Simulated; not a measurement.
{"formula": "Cs2KRuO4", "space_group": "I-4", "property": "refractive index and optical absorption", "method": {"name": "r²SCAN by independent particles, moved to HSE06's gap, without excitons, local fields, phonons or spin–orbit coupling", "program": "dft", "known_error": "We have no test on magnets, and in our tests on 54 other crystals with direct gaps over 1.2 eV, it missed the refractive index measured below the gap by 3% on average."}, "notes": ["The onsets share the error of HSE06's gap. In our one test on a magnet of a 4d or 5d metal HSE06's gap was about 2 eV wider than the measured one, and in 44 magnetic insulators of 3d metals it missed by 0.7 eV on average.", "The remaining notes are on the crystal's structure and ground state.", "r²SCAN can choose the wrong magnetic order, or give one to a crystal that really has none."], "caution": "Some of these results are doubtful; see the notes after them.", "structure": {"cell": {"a": 6.778, "c": 7.73}, "sites": [["Cs", "2a", 0, 0, 0], ["Cs", "2c", 0, 0.5, 0.25], ["K", "2b", 0, 0, 0.5], ["Ru", "2d", 0, 0.5, 0.75], ["O", "8g", 0.1498, 0.3098, 0.6469]], "relaxed_in": "r²SCAN", "starting_structure": "a calculated one from the Alexandria database"}, "values": {"refractive_index_at_long_wavelengths": 1.87, "electronic_permittivity": 3.51, "refractive_index_at_589_nm": 1.99, "refractive_index_at_589_nm_by_polarisation": {"across c": 2.04, "along c": 1.87}, "birefringence_at_long_wavelengths": 0.117, "birefringence_at_589_nm": 0.173, "abbe_number": null, "onset_of_direct_absorption_at_1_per_μm_eV": 2.44, "onset_above_band_gap_eV": 0.06, "onset_of_direct_absorption_at_10_per_μm_eV": 2.59, "direct_absorption_at_589_nm_per_μm": 0, "efficiency_of_an_ideal_solar_cell_0.5_μm_thick_by_direct_absorption_percent": 11.6}, "ground_state": {"method": "r²SCAN", "program": "dft", "energy_above_hull_meV_per_atom": 37, "magnetic_order": "antiferromagnetic"}, "notes_on_the_results": {"notes": ["Every transition is moved up by 1.31 eV, which makes the least direct gap 2.40 eV, as in HSE06. The band gap in HSE06 is 2.37 eV, and without phonons nothing is absorbed between the two.", "The transition across r²SCAN's least direct gap is forbidden or nearly so: its Kane energy 2|p|²/m is under 0.01 eV. No transition at that point up to 3.0 eV higher has a mean Kane energy of 1 eV.", "The polarisations' onsets lie close together: their spread, from where one reaches 1 per μm to where all do, is 0.03 eV.", "Up to 9 eV, the mean ε₂, smoothed by 0.1 eV, has 6 peaks, of which the lowest in energy and the most prominent are 1.6 at 2.7 eV, 3.3 at 5.1 eV, 2.7 at 6.1 eV and 5.1 at 7.0 eV.", "The mean index rises by 0.3214 from 656 to 486 nm, for an Abbe number of 3.1, which doesn't count, since the crystal absorbs at or near those wavelengths.", "Sunlight (AM1.5G) offers 7.8 mA/cm² above the band gap of 2.37 eV, of which a film 500 nm thick on a mirror, with no reflection at its front, absorbs 6.1. With only the radiative loss of a perfect absorber with that gap, a film's efficiency would be 11.6%. That is as uncertain as the absorption near the edge.", "The shift exceeds the gap that it corrects, so the strength of the absorption near the edge is uncertain. Where that absorption is strong, the index is uncertain too, even at long wavelengths. In a magnet one shift for all transitions is crude, and those within an ion's own shell, which colour many such crystals, are missing.", "The order of its spins splits polarisations that the given structure makes alike, so the spread of the onsets is unsure, and the birefringence may owe something to that order.", "The remaining notes are on the crystal's structure and ground state.", "Without a U, the gap in r²SCAN of a compound with moments on an open d shell can be several times too narrow.", "The ground state leaves out spin–orbit coupling, which is strong on Ru, and can change or remove the moments, and with them the order and any gap."]}, "run_times": {"this_property": ["HSE06 single point with band energies (16 atoms, 30 k-points, bands at 7 k-points, spin-polarised): 77 s on 16 vCPUs (Intel Xeon).", "r²SCAN single point with independent-particle optics (16 atoms, 108 k-points, 144 bands, k·p interpolation between the k-points, spin-polarised): 2.4 min on 16 vCPUs (Intel Xeon).", "r²SCAN single point with independent-particle optics (16 atoms, 108 k-points, 1 k-point for the optics, 34 empty bands, spin-polarised): 2.2 min on 16 vCPUs (Intel Xeon).", "Together these used 94 vCPU-minutes."]}}